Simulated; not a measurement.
{"formula": "C16H24CoN2O14S2", "space_group": "P-1", "property": "magnetic ground state among collinear orders", "method": {"name": "r²SCAN+rVV10", "program": "dft", "known_error": "On insulators without a U in our tests, it told rightly whether a magnet has a net moment or is an antiferromagnet in 124 of 135, missed measured ordered moments by 0.4 μB on average, and gave an order to 9 of 22 that really have none. Its competing phases and elements may have used any of our builds. Put on one zero, their energies agreed within 0.13 meV per atom in nine of ten, but about one magnetic run in fifty ended in another state."}, "notes": ["The moments are spins alone, and a site's is that within a sphere whose radius is about 0.4 of its atom's shortest bond.", "Without a U, the gap in r²SCAN+rVV10 of a compound with moments on an open d shell can be several times too narrow."], "caution": "Some of these results are doubtful; see the notes after them.", "values": {"magnetic_order": "ferromagnetic", "kind_of_order_is_decided_in_this_method": false, "net_moment_μB_per_formula_unit": 3.0, "magnetisation_T": 0.063, "site_moments_μB": {"Co": 2.6}}, "structure": {"cell": {"a": 6.991, "b": 7.547, "c": 11.743, "alpha": 103.96, "beta": 101.6, "gamma": 104.46}, "sites": [["N", "2i", 0.1907, 0.7618, 0.3459], ["H", "2i", 0.0208, 0.8845, 0.1943], ["H", "2i", 0.0536, 0.3772, 0.2779], ["H", "2i", 0.1127, 0.677, 0.9667], ["H", "2i", 0.1193, 0.3789, 0.037], ["H", "2i", 0.1091, 0.1786, 0.4117], ["H", "2i", 0.1835, 0.065, 0.8293], ["H", "2i", 0.3933, 0.8881, 0.5788], ["H", "2i", 0.3904, -0.0062, 0.0943], ["H", "2i", 0.3922, 0.1209, 0.008], ["H", "2i", 0.3806, 0.474, 0.2118], ["H", "2i", 0.4018, 0.5221, 0.8445], ["H", "2i", 0.4549, 0.6935, 0.7131], ["Co", "1a", 0, 0, 0], ["C", "2i", 0.1385, 0.444, 0.3733], ["C", "2i", 0.1703, 0.3337, 0.4487], ["C", "2i", 0.2202, 0.6437, 0.4222], ["C", "2i", 0.2853, 0.4206, 0.5719], ["C", "2i", 0.3318, 0.7331, 0.5442], ["C", "2i", 0.3656, 0.622, 0.6189], ["C", "2i", 0.4441, 0.6694, 0.1096], ["C", "2i", 0.4848, 0.4325, 0.8017], ["O", "2i", 0.0101, 0.2822, 0.0511], ["O", "2i", 0.0405, 0.0238, 0.8321], ["O", "2i", 0.0994, 0.6833, 0.2353], ["O", "2i", 0.2567, 0.9377, 0.3911], ["O", "2i", 0.2931, 0.5698, 0.0194], ["O", "2i", 0.3265, 0.0854, 0.069], ["O", "2i", 0.4589, 0.1554, 0.8719], ["S", "2i", 0.3199, 0.2655, 0.6571]], "relaxed_in": "r²SCAN+rVV10", "starting_structure": "a measured one from the Crystallography Open Database"}, "ground_state": {"method": "r²SCAN+rVV10", "program": "dft", "energy_above_hull_meV_per_atom": 266}, "notes_on_the_results": {"notes": ["The lowest orders that were compared lie within 1 meV per magnetic atom of each other, so in this method the crystal would order only below about 10 K, if at all, unless other pairs of spins couple more strongly.", "Its volume ends 6% smaller than in the measured structure from which it began. The calculation leaves out thermal and zero-point expansion.", "The magnetic order is undecided, since the lowest states are too close to rank with confidence. One of them has opposed spins and no net moment, and the values are for another.", "This is the lowest state found from nine collinear starts. With the full k-points, and relaxed only where that promised a gain, the best other state, in which the share of Co–Co pairs that are opposed is none at 6.99 Å, all at 7.55 Å and all at 11.74 Å, lies within 0.1 meV per Co of it.", "Other spin states of Co were relaxed from the one that is given, of a net 3 μB per Co, with any net moment held. They kept its symmetry, so another distortion could lower them. The state of 1 μB lies 636 meV per Co higher."]}}